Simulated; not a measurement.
{"formula": "Sr4P2Se", "space_group": "Fd-3m", "property": "relaxed structure and formation energy", "method": {"name": "r²SCAN+rVV10", "program": "dft", "known_error": "On compounds with a large volume per atom in our tests, it missed measured formation enthalpies by 0.06 eV per atom and volumes by 1.7% on average. Its competing phases and elements may have used any of our builds. Put on one zero, their energies agreed within 0.13 meV per atom in nine of ten, but about one magnetic run in fifty ended in another state."}, "notes": ["A learned potential took the relaxation's first steps, and DFT finished it. No distortion of lower symmetry was looked for, except any that an order of spins or orbitals brings, so the crystal may be unstable against one.", "The hull is built from a list of measured and predicted phases of these elements, in the same method. Most of those were relaxed by a learned potential and then loosely by DFT, which in a few left the potential's cell as it was.", "Our list of phases has no other structure of this formula, so none was compared.", "The gap in r²SCAN+rVV10 is typically 20 to 30% too narrow, by our tests."], "values": {"formation_energy_eV_per_atom": -1.495, "energy_above_hull_meV_per_atom": 95, "cohesive_energy_eV_per_atom": 4.01, "band_gap_eV": 1.39, "gap_is_direct": false, "least_direct_gap_eV": 1.41, "density_g_per_cm3": 3.17, "volume_Å3_per_atom": 36.8, "magnetic_order": "none", "dimensions_of_bonding": 3, "is_polar": false, "nearest_neighbours_Å": {"Sr–P": 3.02, "Sr–Se": 3.06}, "neighbours": {"Sr": "3 P at 3.02 Å and 1 Se at 3.06 Å [SrP₃Se tetrahedron, angles 96 to 121°]", "P": "6 Sr at 3.02 Å", "Se": "4 Sr at 3.06 Å"}, "lowest_mixture_of_other_formulas": [{"formula": "Sr3P2", "space_group": "I-42d", "share_of_atoms": 0.714, "formation_energy_eV_per_atom": -1.271, "structure_is_from": "the Materials Project"}, {"formula": "SrSe", "space_group": "Fm-3m", "share_of_atoms": 0.286, "formation_energy_eV_per_atom": -2.388, "structure_is_from": "the Materials Project"}], "energy_above_that_mixture_meV_per_atom": 95}, "structure": {"origin_choice": 2, "cell": {"a": 12.725}, "sites": [["Sr", "32e", 0.2363, 0.2363, 0.2363], ["P", "16c", 0, 0, 0], ["Se", "8b", 0.375, 0.375, 0.375]], "relaxed_in": "r²SCAN+rVV10", "before_relaxation": {"source": "a calculated one from the Alexandria database", "space_group": "Fd-3m", "origin_choice": 2, "cell": {"a": 12.804}, "sites": [["Sr", "32e", 0.2359, 0.2359, 0.2359], ["P", "16c", 0, 0, 0], ["Se", "8b", 0.375, 0.375, 0.375]]}}, "notes_on_the_results": {"notes": ["Through its 3 P and 1 Se, Sr shares edges with 3 Sr, and corners with 12 Sr (Sr–P/Se–Sr 97 to 180°).", "The formation energy is relative to fcc Sr (ferromagnetic in r²SCAN+rVV10, unlike the real metal; the moments lower that metal by about 8 meV per Sr atom), black P (measured enthalpies usually start from red P or else from white P, which lies higher) and trigonal Se.", "No moments survive from a start with parallel spins.", "The band gap is indirect, from L to Γ. The least direct gap lies at Γ."]}, "run_times": {"relaxation_and_ground_state": ["The learned potential PET-MAD, first guess at the structure, which DFT may not use (14 atoms): 12 s on 4 vCPUs (Intel Xeon).", "r²SCAN+rVV10 single point (14 atoms, 16 k-points, spin-polarised): 14 s on 4 vCPUs (AMD EPYC).", "r²SCAN+rVV10 relaxation (14 atoms, 16 k-points, 5 steps): 13 s on 4 vCPUs (AMD EPYC).", "r²SCAN+rVV10 relaxation (14 atoms, 5×5×5 k-mesh, 2 steps): 8 s on 16 vCPUs (AMD EPYC).", "r²SCAN+rVV10 single point with band energies (14 atoms, 16 k-points, bands at 22 k-points): 8 s on 16 vCPUs (AMD EPYC).", "r²SCAN+rVV10 single point with band energies (14 atoms, 16 k-points, bands at 12 k-points): 12 s on 4 vCPUs (AMD EPYC).", "Together these used 7.7 vCPU-minutes."]}}